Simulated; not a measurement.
{"formula": "K2ZrSi3O9", "space_group": "P6_3/m", "property": "point defect", "of": {"defect": "N on O's site", "site": ["O", "6h", 0.4841, 0.3949, 0.25]}, "method": {"name": "r²SCAN supercell at one k-point, searched from several starting structures in PBEsol, relaxed in VASP, given its energies by single points in our DFT code, corrected for its size, and set against HSE06's band edges", "program": "VASP 6.6.1 for the supercells' structures, with our DFT code for their energies, our DFT code for the band edges and the permittivity, and pydefect 0.10.1 for the correction", "known_error": "Twenty-four acceptors' levels were 0.26 eV from measured ones on average, and mostly too deep; formation energies were 0.5 eV off for Schottky and Frenkel pairs, nearly all in halides, and a like calculation of neutral oxygen vacancies was 0.8 eV off. All those tests but the oxygen vacancies' had VASP's energies for the supercells, and not our DFT code's. The cells weren't relaxed again in our DFT code, which would usually change the energies only slightly. A capture's relaxation and emission peak are more sensitive to that."}, "notes": ["The remaining notes are on the crystal's structure and ground state.", "The gap in r²SCAN is typically 20 to 30% too narrow, by our tests."], "caution": "Some of these results are doubtful; see the notes after them.", "structure": {"cell": {"a": 6.927, "c": 10.242}, "sites": [["K", "4f", "1/3", "2/3", 0.0547], ["Zr", "2b", 0, 0, 0], ["Si", "6h", 0.3859, 0.1241, 0.25], ["O", "6h", 0.4841, 0.3949, 0.25], ["O", "12i", 0.0161, 0.7611, 0.6167]], "relaxed_in": "r²SCAN", "starting_structure": "a measured one from the Crystallography Open Database"}, "values": {"host_band_gap_eV": 6.68, "stable_charges": [0, -1], "further_charges_may_be_stable": true, "transition_levels": [{"charges": "0/-1", "above_valence_band_eV": 2.75, "below_conduction_band_eV": 3.93}], "formation_energy_with_fermi_level_at_valence_band_top_eV": {"0": 2.33, "-1": 5.07}, "formation_energy_with_fermi_level_in_mid_gap_eV": 1.73, "growth_for_these_energies": {"favours_the_defect": "most", "chemical_potentials_from_elements_at_0_K_eV": {"N": -1.03, "O": -3.83}, "in_equilibrium_with": ["N₂ gas at 1000 K and 1 bar", "solid K₂ZrSi₂O₇ from the Materials Project", "solid Si₂ON₂ from the Materials Project"]}, "unpaired_electrons": {"0": 1, "-1": 0}, "capture_of_a_carrier": {"charge_before": 0, "captures": "electron", "zero_phonon_line_eV": 3.93, "relaxation_energy_eV": 1.39, "mean_phonon_energy_meV": 89, "huang_rhys_factor": 15.7, "classical_barrier_to_nonradiative_capture_eV": 1.16, "emission_peak_if_radiative_eV": 2.54, "emission_width_at_300_K_eV": 0.85}}, "ground_state": {"method": "r²SCAN", "program": "our DFT code", "energy_above_hull_meV_per_atom": 0, "magnetic_order": "none"}, "notes_on_the_results": {"notes": ["Charges from +1 to −1 were calculated, in a supercell of 90 atoms whose images lie 10.2 Å apart. There, at one mean-value k-point, away from Γ, VASP relaxed ten defect structures with PBEsol, and then, with r²SCAN, the best at each charge that the defect held. A relaxation stops, often at its first step in the second functional, once it is predicted to gain under 4 meV more in the first or 8 meV in the second, and that gain is counted. One that runs out of steps may have up to 50 meV left. The size correction (after Kumagai and Oba) uses a static permittivity of 8.8 to 9.4 by axis. Of two sites it is on the one that is lowest at a charge of −1, by 0.58 eV in PBEsol. Its other charges were started only there, and on another site its levels may differ.", "Aligned by the mean electrostatic potential, HSE06's valence-band top lies 0.81 eV below r²SCAN's, and its conduction-band bottom 0.24 eV above r²SCAN's, whose gap is 5.63 eV with the supercell's settings. Unless it is said below, a deep level stays put while those edges move, so its depth changes by that edge's shift.", "The formation energies and levels are from single points in our DFT code with r²SCAN, at the same k-point, on the structures that VASP relaxed: the perfect cell's and the defect's at charges of +1, 0 and −1. The elements' energies are our DFT code's too, as the chemical potentials are. The structures, the spins, the orbitals that decide which states count and the relaxation that follows a capture are VASP's. So are r²SCAN's own gap and band edges above, and the energy by which the perfect crystal traps a carrier, which therefore compares only roughly with the energies here.", "At a charge of −1, it has 2 Si at 1.65 Å, where O had 2 Si at 1.65 Å. At a charge of 0, with one unpaired electron and 72% of the atoms' spin on one N, it has 2 Si at 1.73 Å, where O had 2 Si at 1.65 Å. At a charge of +1, it has 2 Si at 1.73 Å, where O had 2 Si at 1.65 Å.", "At a charge of 0 the defect can capture an electron from the conduction-band bottom, which frees 3.93 eV. The atoms then move, by 2.2 amu^½ Å in mass-weighted distance, and give 1.39 eV to phonons, so the emission peaks at 2.54 eV. Of that relaxation, 0.47 eV is the correction for the cell's size, mostly for the ions' polarisation beyond it. The motion and its forces are only those within the cell. By the forces that set off that motion, the phonons' mean energy is 89 meV, and so the Huang–Rhys factor is 16. That makes the band 0.83 eV wide at half its height in the cold, and 0.85 eV at 300 K. The two states' parabolas cross 1.2 eV up, which is the classical barrier to capture without light. Any error in HSE06's gap passes into these energies. Stiff modes rule the phonons' mean energy, so the Huang–Rhys factor is a lower bound. The electron is taken from its band's edge, though by this method it first traps itself in this crystal, by 0.80 eV, which would lower the zero-phonon line by as much. In our tests in GaN, this method's emission peaks were 0.15 to 0.9 eV too low.", "At a charge of +1, but for the move of the valence-band top to HSE06's, holes are bound hardly more deeply than in the perfect crystal, if at all, and may lie on the host. So that charge isn't counted. Whether a charge more positive than 0 is stable isn't known, since that turns on an energy that this method can't give.", "These numbers aren't settled, and are only for information. With the Fermi level at the valence-band top, the formation energy came out at 1.85 eV at a charge of +1. Counted from the valence-band top, the runs put the level (+1/0) at 0.47 eV.", "N₂ and O₂ are taken as no richer than at 1000 K and 1 bar, and all else is at 0 K. With the Fermi level less than 1.61 eV below the conduction-band bottom its energy is below zero, so it would form until it had pushed the Fermi level back.", "Only the nearest neighbours are listed, so longer bonds may be left out. HSE06 often makes so wide a gap too narrow, by a few tenths of an eV or, in the widest, by over 2 eV, so levels may lie further from one edge or both than is given, and one just inside the true gap may be missed. The edges' error also passes into the formation energies of charged states, and of those with a shallow or localised carrier."]}, "run_times": {"this_property": ["Our DFT code, r²SCAN single point (30 atoms, 48 k-points): 14 s on 4 vCPUs (Intel Xeon 6975P-C).", "Our DFT code, HSE06 single point with band energies (30 atoms, 18 k-points, bands at 1 k-point): 97 s on 16 vCPUs (Intel Xeon).", "Our DFT code, r²SCAN single point with band energies (30 atoms, 75 k-points, bands at 4 k-points): 9 s on 16 vCPUs (Intel Xeon).", "Our DFT code, r²SCAN DFPT Γ-point phonons, permittivity and Born charges with their ground state (30 atoms, 48 k-points, further k-points of its own for the field's response): 2.6 min on 16 vCPUs (Intel Xeon).", "pydefect, finite-size charge corrections, 11 runs: 2 to 3 s each on 4 vCPUs, summing to 25 s.", "Our DFT code, r²SCAN single point, 4 runs (90 atoms, 1 k-point): from 20 s to 67 s (spin-polarised) on 4 vCPUs (Intel Xeon), summing to 2.8 min.", "Its runs, timed or not, include those on the perfect crystal, and any on an element, but not those behind its hull of competing phases."]}}